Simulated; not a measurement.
{"formula": "Ta3VO8", "space_group": "Cm", "property": "surface energy and work function", "of": {"face": "(0 1 0)", "terminations": ["Ta3VO8, with Ta3VO8 at 2.01 Å beneath it as cut", "Ta3VO8, with Ta3VO8 at 2.01 Å beneath it as cut"]}, "method": {"name": "r²SCAN on a slab", "program": "dft", "known_error": "In our r²SCAN tests on four faces of Fe and Ni, work functions were 0.25 to 1.0 eV too low, and Fe's mean surface energy matched measurement; other magnets' are untested."}, "notes": ["The slab was started in the crystal's magnetic order, and no other was tried at the face.", "The surface stress is rough: in our test on one face of a metal, it went from 0.8 to 1.9 N/m with the mesh and the thickness.", "The moments are sizes, for each element's outermost atoms, however deep those lie. Each is within a sphere whose radius is about 0.4 of its atom's shortest bond, so a change in that bond at the face changes the value by that alone.", "The cut breaks 7.7 Ta–O (2.02 to 2.03 Å) and 2.6 V–O (2.06 Å) bonds per nm², for the two new faces together.", "The slab's two sides end in the same planes, but their atoms may lie differently, so its energy and stress are their means, and any pair of numbers has one for each.", "The slab's atoms weren't shaken in DFT, so any distortion that orders the orbitals at the face may have been missed. In our tests with a U on six faces whose ions have a choice of orbitals, shaking lowered two surface energies, by 12 and 23%.", "The slab is bare and stoichiometric. A learned potential (PET-OMat) chose its cut and starting positions, from which r²SCAN relaxed it, with its middle held. A reconstruction may have been missed, and no other thickness was tried.", "The values leave out spin–orbit coupling.", "The remaining notes are on the crystal's structure and ground state.", "Without a U, r²SCAN can turn an insulating oxide or halide with moments into a metal.", "r²SCAN can give a metal moments that are too large, or that the real one lacks, and can choose the wrong order."], "caution": "Some of these results are doubtful; see the notes after them.", "structure": {"cell": {"a": 12.297, "b": 4.014, "c": 6.646, "beta": 106.86}, "sites": [["Ta", "2a", 0, 0, 0], ["Ta", "2a", 0.1093, 0, 0.5957], ["Ta", "2a", 0.3206, 0, 0.0241], ["V", "2a", 0.4201, 0, 0.611], ["O", "2a", 0.0669, 0, 0.2932], ["O", "2a", 0.1514, 0, 0.9377], ["O", "2a", 0.2681, 0, 0.675], ["O", "2a", 0.3587, 0, 0.3055], ["O", "2a", 0.484, 0, 0.9621], ["O", "2a", 0.5902, 0, 0.6019], ["O", "2a", 0.8284, 0, 0.9875], ["O", "2a", 0.9554, 0, 0.6656]], "relaxed_in": "r²SCAN", "starting_structure": "a calculated one from the Alexandria database", "slab": {"atoms": 144, "thickness_A": 12.0, "surface_cell": {"a": 6.65, "b": 23.54, "gamma": 91.2}}}, "values": {"mean_surface_energy_J_per_m2": 0.98, "work_function_eV": null, "mean_tensile_surface_stress_averaged_over_directions_N_per_m": 0.9, "outer_atoms_move_out_from_slab_middle_A": [{"V": 0.04, "O": {"least": -0.14, "greatest": 0.52}, "Ta": -0.06}, {"V": 0.04, "O": {"least": -0.14, "greatest": 0.52}, "Ta": -0.06}], "moment_within_spheres_of_topmost_atoms_μB": [{"V": 2.02}, {"V": 2.02}], "their_moment_within_spheres_in_the_crystal_μB": [{"V": 1.86}, {"V": 1.86}]}, "ground_state": {"method": "r²SCAN", "program": "dft", "energy_above_hull_meV_per_atom": 92, "magnetic_order": "antiferromagnetic"}, "notes_on_the_results": {"notes": ["The crystal has next to no gap, but the slab has one of 0.40 eV, and its Fermi level is taken at the middle of that. So its levels are unreliable, and aren't given as values.", "By its gap, even the slab's middle seems to have lost the crystal's carriers. So the surface energy and stress may depend on the slab's thickness, and needn't be a thick crystal's.", "Relaxed in a learned potential, the crystal itself gains a little by distorting, which may have lowered this surface energy by up to 0.09 J/m².", "In r²SCAN+U (U = 1 eV on V) the crystal is a metal. Here it's relaxed and cut without the U, which our slabs keep only for closed shells, or for magnets with a clear gap. The slab's d or f electrons may still have settled in other orbitals than the crystal's, which isn't checked directly.", "Another cut of this face gives 1.05 J/m², as the mean of its two sides."]}, "run_times": {"this_property": ["The learned potential PET-OMat, first guess at the structure, which DFT may not use (24 atoms): 13 s on 4 vCPUs (AMD EPYC).", "The learned potential PET-OMat, screening and relaxations of candidate slabs, 6 runs: from 8 s (at most 96 atoms) to 8.4 min (at most 96 atoms, 12 faces) on 16 vCPUs (AMD EPYC), summing to 21 min.", "r²SCAN relaxation in a fixed cell, 2 runs (48 atoms, spin-polarised, cell with vacuum, 8 steps): 4.3 min (30 k-points) and 5.5 min (25 k-points) on 16 vCPUs (AMD EPYC).", "r²SCAN relaxation in a fixed cell, 2 runs (144 atoms, 12 k-points, spin-polarised, cell with vacuum): 12 min (9 steps) and 21 min (12 steps) on 32 vCPUs (AMD EPYC).", "r²SCAN single point, 5 runs (spin-polarised): from 2.5 min (24 atoms, 693 k-points) to 10 min (48 atoms, 49 k-points, cell with vacuum) on 16 vCPUs (AMD EPYC), summing to 24 min.", "r²SCAN single point, 2 runs (144 atoms, 27 k-points, spin-polarised, cell with vacuum): 16 to 19 min each on 32 vCPUs (AMD EPYC).", "r²SCAN single point with band energies (144 atoms, 27 k-points, bands at 11 k-points, spin-polarised, cell with vacuum): 23 min on 32 vCPUs (Intel Xeon).", "Together these used 64 vCPU-hours.", "These runs were for 4 cuts of its faces together."]}}